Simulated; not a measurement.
{"formula": "Ti2Zn2C", "space_group": "R-3m", "property": "optical response and colour of a metal", "method": {"name": "r²SCAN", "program": "dft", "known_error": "In our tests on 21 metals, its reflectance near 633 nm missed the measured one by 4 percentage points in the median, but by 19 to 28 in copper, TiN and AuAl₂, and in an earlier test by 38 in VN."}, "notes": ["The spectrum is that of independent particles, without local fields or spin–orbit coupling. The free electrons' damping isn't calculated, but taken as 0.1 eV. The transitions between bands are smeared by 0.1 eV, and their lifetimes, which would smooth peaks and dips, are left out.", "A reflectance is a flat surface's at normal incidence, and the colour is that of its mirror reflection in daylight. They and ε are means over polarisations. The film is free-standing and has that mean ε, and the sunlight is AM1.5G. The sphere is far smaller than the wavelength, and a value for a range is a mean over photon energy. The dip is the lowest clear local minimum from 390 to 750 nm, and its place is only rough.", "The lowest plasmon is taken as the first energy at which ε₁ rises through zero with an ε₂ under 2, or under 5 if that zero is sharp. The strongest peak of energy loss can lie far higher. Over 8 eV ε₁ often grazes zero, so the plasmon can be many eV wide, and another zero could have counted. Its energy hasn't been tested against measurement."], "structure": {"cell": {"a": 3.017, "c": 26.622}, "sites": [["Ti", "6c", 0, 0, 0.3766], ["Zn", "6c", 0, 0, 0.1277], ["C", "3a", 0, 0, 0]], "relaxed_in": "r²SCAN", "starting_structure": "a calculated one from the Alexandria database"}, "values": {"unscreened_plasma_energy_of_free_electrons_eV": 3.31, "least_unscreened_plasma_energy_over_polarisations_eV": 2.52, "polarisation_of_plasmon_and_onset": "across c", "lowest_plasmon_eV": 13.44, "interband_onset_eV": null, "reflectance_percent": {"450 nm": 53, "550 nm": 62, "633 nm": 64, "650 nm": 65}, "permittivity_at_633_nm": {"ε1": -8.8, "ε2": 26}, "dip_in_reflectance": {"wavelength_nm": 440, "reflectance_percent": 52}, "interband_ε2": {"0.5 eV": 36, "0.75 eV": 46, "1 eV": 57, "1.25 eV": 60, "1.5 eV": 45, "2 eV": 26, "3 eV": 17, "5 eV": 7.4}, "plasmonic_quality_−ε1/ε2_at_633_nm": 0.33, "colour_CIELAB": {"L*": 83, "a*": 0, "b*": 7, "C*": 7}, "sunlight_absorbed_by_an_opaque_piece_percent": 36, "daylight_through_a_10_nm_film_percent": 19, "width_of_hyperbolic_range_eV": 0.0, "absorption_of_a_small_sphere_in_water_um2_per_um3": {"400 to 700 nm": 14, "700 to 1350 nm": 2.9}, "mean_interband_ε2_from_800_to_2500_nm": 51}, "ground_state": {"method": "r²SCAN", "program": "dft", "energy_above_hull_meV_per_atom": 109, "magnetic_order": "none"}, "notes_on_the_results": {"notes": ["The free electrons' plasma energy is 3.31 eV (3.6 across c and 2.5 along c). The plasmon is given for light polarised across c, where the crystal conducts best. That polarisation's ε₁ first rises through zero at 0.48 eV, but with an ε₂ of 42 that is too damped to count as a plasmon. The lowest zero that is sharp, or has little loss, is the plasmon at 13.44 eV.", "Up to 8 eV, the mean ε₂ of the transitions between bands has local peaks of 62 at 1.1 eV and 8.8 at 5.8 eV. For light polarised across c, the ε₂ of the transitions between bands is already over 1 at 0.3 eV, the lowest energy that is looked at, so no onset is given. A clear window, in which it stays under 1 just above the plasmon, is looked for only where the plasmon lies under 5 eV.", "At 633 nm, depending on the polarisation, it reflects 67% across c and 60% along c, a contrast of 7 points.", "Between 0.5 and 5 eV, a small sphere of it in water absorbs with its most prominent peak at 4.15 eV, where its cross-section for each volume is 55 μm² per μm³ and ε is −2.6 + 5.4i. The sphere's plasmon needs ε₁ near −3.5 and a small ε₂.", "From 5.27 eV to 5.78 eV, ε₁ is negative for one polarisation and positive for another, and that is the widest of several such stretches. But to count as hyperbolic it has to be larger in size than ε₂ in both, and no such range is 0.05 eV wide. Within that stretch it comes nearest at 5.56 eV, where ε is −3.6 + 6.4i across c and 4.4 + 7.3i along c."]}, "run_times": {"this_property": ["r²SCAN single point with independent-particle optics (5 atoms, 784 k-points, 60 bands, k·p interpolation between the k-points): 66 s on 4 vCPUs (Intel Xeon)."]}}